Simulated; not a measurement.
{"formula": "CoCr(BO3)2", "space_group": "R-3", "property": "magnetic ordering temperature, exchange couplings and magnons", "method": {"name": "r²SCAN+U (U = 2.3 eV on Co and 1 eV on Cr) fit to collinear orders' energies, with a classical Monte Carlo", "program": "The DFT code and UppASD 6.0.2", "known_error": "On oxides and fluorides with a U it was mostly too low, and came within a quarter of the measured ordering temperature for 7 of 9 in our first test but only 1 of 11 in a second, where it gave 0.1 to 2 times the measured one, and it was far too high for a ferromagnetic iodide."}, "notes": ["The couplings are from the energies of collinear orders, with the relaxed crystal held. 20 runs were made, in cells of up to 40 atoms. The k-meshes have 32 to 75 points.", "The Curie–Weiss temperature is much rougher than an ordering temperature, and can have the wrong sign where couplings compete.", "With the same couplings, quantum spins S would have mean-field and Curie–Weiss temperatures (S + 1)/S times as large as these classical ones.", "With a U the couplings and magnons may still be too strong. Classical spins order too low, which can hide that in the temperature.", "The remaining notes are on the crystal's structure and ground state.", "In our tests on oxides, the gap in r²SCAN with a U missed measured ones by 0.5 eV on average, and was about as often too wide as too narrow.", "r²SCAN+U can choose the wrong magnetic order, or give one to a crystal that really has none."], "caution": "Some of these results are doubtful; see the notes after them.", "values": {"neel_temperature_K": null}, "structure": {"cell": {"a": 4.525, "c": 14.041}, "sites": [["Co", "3a", 0, 0, 0], ["Cr", "3b", 0, 0, 0.5], ["B", "6c", 0, 0, 0.2535], ["O", "18f", 0.0059, 0.3067, 0.748]], "relaxed_in": "r²SCAN+U (U = 2.3 eV on Co and 1 eV on Cr)", "starting_structure": "a calculated one from the Open Quantum Materials Database"}, "ground_state": {"method": "r²SCAN+U", "program": "dft", "energy_above_hull_meV_per_atom": 30, "magnetic_order": "antiferromagnetic"}, "notes_on_the_results": {"notes": ["The fit is too poor for any of the figures below to be given as a value. Such a misfit comes from couplings of more than two spins, from orbitals that are filled differently in different orders, or from longer couplings than could be fitted.", "They are fitted to E = −Σ J e·e over pairs of unit vectors, so a positive J favours parallel spins. There are 7 couplings, out to 9.0 Å, which take in those of longer bonds. Of the couplings, 4 are too small to tell from none, and taken as none. The fit misses the energies by 1.2 meV per spin, where those energies span 16 meV per spin. The spins are Cr 3.0 μB, by the orders' net moments.", "The chief couplings in meV, each with the first atom's number of such neighbours and how their spins lie: Cr–Cr −1.16 (6 at 4.52 Å, 67% opposed), −1.14 (6 at 5.36 Å, 67% opposed), +2.25 (6 at 7.01 Å, parallel).", "All of one atom's couplings add up to: Cr +18.1 meV. In such a sum each counts as positive where it favours this order. In the model, parallel spins lie 9.2 meV per spin above this order, with the structure held.", "In the model this order is stable against every small turn, so no spiral, canting or other order lies lower.", "In a classical Monte Carlo (UppASD) it orders at 51 K, against 70 K in mean field. The Curie–Weiss temperature is −1.2 K.", "Magnons, by UppASD's linear spin-wave theory without anisotropy: their band is 21 meV wide, and long waves travel at 5.9 km/s in the fastest direction and 4.2 in the slowest."]}, "run_times": {"this_property": ["r²SCAN+U single point, 18 runs (spin-polarised): from 13 s (20 atoms, 75 k-points) to 2.1 min (40 atoms, 40 k-points) on 16 vCPUs (AMD EPYC), summing to 13 min.", "r²SCAN+U single point, 2 runs (20 atoms, 50 k-points, spin-polarised): 25 to 26 s each on 4 vCPUs (AMD EPYC).", "UppASD, classical Heisenberg Monte Carlo temperature scan with the model's ground state and spin waves (2 spins and 18 couplings per cell, supercells of some thousands of spins): 19 s on 16 vCPUs (Intel Xeon).", "Together these used 3.7 vCPU-hours."]}}